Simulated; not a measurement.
{"material": "amorphous Ho₀.₉Hf₀.₁O₁.₅₅ on GaN", "family": "amorphous insulators on GaN and silicon carbide", "design": {"channel": "GaN", "host": "Ho", "guest": "Hf", "share": 0.1, "nitrogen": 0}, "what": "one periodic stack of amorphous Ho₀.₉Hf₀.₁O₁.₅₅ and GaN(0001), with two interfaces", "formula": "Ga120Hf4Ho36H18N120O71", "method": "Quenched from the melt with the learned potential PET-MAD, and partly relaxed in r²SCAN (our DFT code) with the channel's inner planes held. The barriers use this stack's line-up, HSE06 edges for the channel, and dielectric-dependent PBE0 edges for the vibrating glass. The channel is two mirrored halves, whose backs are capped with hydrogen and face each other across a gap.", "check_against_measurements": {"summary": "Barriers for holes were compared with 18 photoemission values from three groups, mostly of simple oxides on GaN. A change of insulator within one group's values was 0.63 eV off, against 1.03 eV for predicting no change, but among the metal oxides alone it was hardly better than predicting no change. Barriers for electrons failed the same check (1.6 eV off, no better than no change), and oxynitrides, the interface's own dipole and the other properties are unchecked.", "properties": {"barrier for holes": {"bar": "missed, with an error in a change of 0.63 eV, where 0.5 was allowed and predicting no change gives 1.03", "least_change_taken_as_resolved": "0.65 eV"}}, "failed": {"barrier for electrons": "an error in a change of 1.63 eV, against a bar of 0.50 and 1.60 for predicting no change"}}, "known_limit": "Against 12 measured cases on GaN and SiC, ten of this method's conduction edges were within about 0.8 eV, as often high as low. MgO's was about 3 eV too low, and that of an oxide of Al and Ti 1.5 eV too high. So a change in the barrier for electrons between insulators was no better than predicting none. Where our DFT code holds a lanthanide's 4f shell in the core, it uses pslibrary's PAW files with an added f projector. That projector was set by agreement with VASP, so a repeat in VASP isn't wholly independent.", "caveats": ["The learned potential treated Ho as Y. DFT has Ho with its 4f shell in the core, so the edges leave out any 4f levels.", "By our own rule, a cell is partly crystallised if its cations' strongest Bragg peak is over half a perfect crystal's. Glassy ones have 0.15 to 0.4 of it, and some lie between.", "The hybrid's gaps of these glasses can miss those of real films by about 2 eV either way. Silica's is 9.9 eV against a measured 8.9 (Afanas'ev and Stesmans, 2000), and MgO's barriers on GaN are 2.3 eV for holes and 0.1 for electrons, against a measured 1.2 and 2.8 (Supardan and colleagues, 2019)."], "quench_ps": 13.8, "partly_crystallised": false, "strongest_bragg_peak_of_the_cations": 0.388, "barriers_ev": {"electrons": 1.274, "holes": 1.136}, "r2scan_gap_at_one_k_point_ev": 2.403, "largest_force_left_ev_angstrom": 0.066, "structure_from_learned_potential": {"lattice_angstrom": [[9.567, 5.524, 0.0], [-9.567, 5.524, 0.0], [0.0, 0.0, 45.688]], "sites_fractional": [["Ga", 0.9947, 0.4974, 0.6151], ["Ga", 0.1673, 0.8341, 0.614], ["Ga", 0.9973, 0.9944, 0.6121], ["Ga", 0.1616, 0.3269, 0.6142], ["Ga", 0.3311, 0.6632, 0.6057], ["Ga", 0.3333, 0.1694, 0.6134], ["Ga", 0.4993, 0.498, 0.6152], ["Ga", 0.6603, 0.8287, 0.6167], ["Ga", 0.4981, 0.9975, 0.6155], ["Ga", 0.6655, 0.3281, 0.6157], ["Ga", 0.8302, 0.6618, 0.6145], ["Ga", 0.8346, 0.1615, 0.6163], ["N", 0.1638, 0.6641, 0.6], ["N", 0.3347, 0.0014, 0.6002], ["N", 0.1646, 0.1645, 0.5992], ["N", 0.3303, 0.495, 0.6], ["N", 0.4973, 0.8323, 0.5997], ["N", 0.5027, 0.3345, 0.6002], ["N", 0.6646, 0.6653, 0.6009], ["N", 0.8267, 0.9932, 0.6006], ["N", 0.6669, 0.1612, 0.6012], ["N", 0.8297, 0.4961, 0.6002], ["N", 0.9977, 0.826, 0.5994], ["N", 0.9971, 0.3309, 0.6008], ["Ga", 0.1641, 0.6664, 0.5565], ["Ga", 0.3341, 0.0005, 0.5576], ["Ga", 0.1666, 0.1663, 0.5569], ["Ga", 0.3332, 0.4972, 0.5565], ["Ga", 0.5024, 0.8358, 0.5566], ["Ga", 0.5012, 0.3337, 0.5576], ["Ga", 0.6668, 0.667, 0.558], ["Ga", 0.8319, 0.9994, 0.5578], ["Ga", 0.6672, 0.1663, 0.5582], ["Ga", 0.8322, 0.4993, 0.5577], ["Ga", 0.9992, 0.8319, 0.5571], ["Ga", 0.999, 0.3326, 0.5579], ["N", 0.0, 0.5, 0.5433], ["N", 0.1667, 0.8333, 0.5433], ["N", 0.0, 0.0, 0.5433], ["N", 0.1667, 0.3333, 0.5433], ["N", 0.3333, 0.6667, 0.5433], ["N", 0.3333, 0.1667, 0.5433], ["N", 0.5, 0.5, 0.5433], ["N", 0.6667, 0.8333, 0.5433], ["N", 0.5, 0.0, 0.5433], ["N", 0.6667, 0.3333, 0.5433], ["N", 0.8333, 0.6667, 0.5433], ["N", 0.8333, 0.1667, 0.5433], ["Ga", 0.0, 0.5, 0.5004], ["Ga", 0.1667, 0.8333, 0.5004], ["Ga", 0.0, 0.0, 0.5004], ["Ga", 0.1667, 0.3333, 0.5004], ["Ga", 0.3333, 0.6667, 0.5004], ["Ga", 0.3333, 0.1667, 0.5004], ["Ga", 0.5, 0.5, 0.5004], ["Ga", 0.6667, 0.8333, 0.5004], ["Ga", 0.5, 0.0, 0.5004], ["Ga", 0.6667, 0.3333, 0.5004], ["Ga", 0.8333, 0.6667, 0.5004], ["Ga", 0.8333, 0.1667, 0.5004], ["N", 0.1667, 0.6667, 0.4864], ["N", 0.3333, 1.0, 0.4864], ["N", 0.1667, 0.1667, 0.4864], ["N", 0.3333, 0.5, 0.4864], ["N", 0.5, 0.8333, 0.4864], ["N", 0.5, 0.3333, 0.4864], ["N", 0.6667, 0.6667, 0.4864], ["N", 0.8333, 1.0, 0.4864], ["N", 0.6667, 0.1667, 0.4864], ["N", 0.8333, 0.5, 0.4864], ["N", 0.0, 0.8333, 0.4864], ["N", 1.0, 0.3333, 0.4864], ["Ga", 0.1667, 0.6667, 0.4436], ["Ga", 0.3333, 1.0, 0.4436], ["Ga", 0.1667, 0.1667, 0.4436], ["Ga", 0.3333, 0.5, 0.4436], ["Ga", 0.5, 0.8333, 0.4436], ["Ga", 0.5, 0.3333, 0.4436], ["Ga", 0.6667, 0.6667, 0.4436], ["Ga", 0.8333, 1.0, 0.4436], ["Ga", 0.6667, 0.1667, 0.4436], ["Ga", 0.8333, 0.5, 0.4436], ["Ga", 0.0, 0.8333, 0.4436], ["Ga", 1.0, 0.3333, 0.4436], ["N", 0.0, 0.5, 0.4296], ["N", 0.1667, 0.8333, 0.4296], ["N", 0.0, 0.0, 0.4296], ["N", 0.1667, 0.3333, 0.4296], ["N", 0.3333, 0.6667, 0.4296], ["N", 0.3333, 0.1667, 0.4296], ["N", 0.5, 0.5, 0.4296], ["N", 0.6667, 0.8333, 0.4296], ["N", 0.5, 0.0, 0.4296], ["N", 0.6667, 0.3333, 0.4296], ["N", 0.8333, 0.6667, 0.4296], ["N", 0.8333, 0.1667, 0.4296], ["Ga", 0.0, 0.5, 0.3867], ["Ga", 0.1667, 0.8333, 0.3867], ["Ga", 0.0, 0.0, 0.3867], ["Ga", 0.1667, 0.3333, 0.3867], ["Ga", 0.3333, 0.6667, 0.3867], ["Ga", 0.3333, 0.1667, 0.3867], ["Ga", 0.5, 0.5, 0.3867], ["Ga", 0.6667, 0.8333, 0.3867], ["Ga", 0.5, 0.0, 0.3867], ["Ga", 0.6667, 0.3333, 0.3867], ["Ga", 0.8333, 0.6667, 0.3867], ["Ga", 0.8333, 0.1667, 0.3867], ["N", 0.1667, 0.6667, 0.3727], ["N", 0.3333, 1.0, 0.3727], ["N", 0.1667, 0.1667, 0.3727], ["N", 0.3333, 0.5, 0.3727], ["N", 0.5, 0.8333, 0.3727], ["N", 0.5, 0.3333, 0.3727], ["N", 0.6667, 0.6667, 0.3727], ["N", 0.8333, 1.0, 0.3727], ["N", 0.6667, 0.1667, 0.3727], ["N", 0.8333, 0.5, 0.3727], ["N", 0.0, 0.8333, 0.3727], ["N", 1.0, 0.3333, 0.3727], ["H", 0.3333, 1.0, 0.3504], ["H", 0.1667, 0.1667, 0.3504], ["H", 0.3333, 0.5, 0.3504], ["H", 0.5, 0.8333, 0.3504], ["H", 0.6667, 0.6667, 0.3504], ["H", 0.6667, 0.1667, 0.3504], ["H", 0.8333, 0.5, 0.3504], ["H", 0.0, 0.8333, 0.3504], ["H", 1.0, 0.3333, 0.3504], ["Ga", 0.9955, 0.5003, 0.9982], ["Ga", 0.1658, 0.8313, 0.0082], ["Ga", 0.0022, 0.0049, 0.9993], ["Ga", 0.1676, 0.3364, 0.0003], ["Ga", 0.3356, 0.6704, 0.0034], ["Ga", 0.3355, 0.1704, 0.9992], ["Ga", 0.5016, 0.5014, 0.9999], ["Ga", 0.6696, 0.8358, 0.0005], ["Ga", 0.5046, 0.0028, 0.9977], ["Ga", 0.6659, 0.3348, 0.9986], ["Ga", 0.8306, 0.6643, 0.9997], ["Ga", 0.8342, 0.1663, 0.9974], ["N", 0.1625, 0.6636, 0.0157], ["N", 0.3349, 0.0009, 0.0127], ["N", 0.1696, 0.1694, 0.014], ["N", 0.3349, 0.5015, 0.0145], ["N", 0.5043, 0.8394, 0.0146], ["N", 0.4998, 0.3328, 0.0141], ["N", 0.6675, 0.6688, 0.0145], ["N", 0.836, 0.0025, 0.0139], ["N", 0.668, 0.1679, 0.0129], ["N", 0.8315, 0.4993, 0.014], ["N", 0.9996, 0.8356, 0.0136], ["N", 0.9986, 0.3345, 0.0129], ["Ga", 0.1653, 0.6639, 0.0583], ["Ga", 0.3363, 0.0025, 0.0571], ["Ga", 0.1673, 0.1672, 0.0566], ["Ga", 0.3339, 0.4993, 0.057], ["Ga", 0.5017, 0.8352, 0.057], ["Ga", 0.5007, 0.3337, 0.0565], ["Ga", 0.6665, 0.6668, 0.0568], ["Ga", 0.8336, 0.001, 0.0565], ["Ga", 0.6676, 0.1673, 0.0558], ["Ga", 0.833, 0.4994, 0.0564], ["Ga", 0.9976, 0.8336, 0.0574], ["Ga", 0.9992, 0.333, 0.056], ["N", 0.0, 0.5, 0.0709], ["N", 0.1667, 0.8333, 0.0709], ["N", 0.0, 0.0, 0.0709], ["N", 0.1667, 0.3333, 0.0709], ["N", 0.3333, 0.6667, 0.0709], ["N", 0.3333, 0.1667, 0.0709], ["N", 0.5, 0.5, 0.0709], ["N", 0.6667, 0.8333, 0.0709], ["N", 0.5, 0.0, 0.0709], ["N", 0.6667, 0.3333, 0.0709], ["N", 0.8333, 0.6667, 0.0709], ["N", 0.8333, 0.1667, 0.0709], ["Ga", 0.0, 0.5, 0.1137], ["Ga", 0.1667, 0.8333, 0.1137], ["Ga", 0.0, 0.0, 0.1137], ["Ga", 0.1667, 0.3333, 0.1137], ["Ga", 0.3333, 0.6667, 0.1137], ["Ga", 0.3333, 0.1667, 0.1137], ["Ga", 0.5, 0.5, 0.1137], ["Ga", 0.6667, 0.8333, 0.1137], ["Ga", 0.5, 0.0, 0.1137], ["Ga", 0.6667, 0.3333, 0.1137], ["Ga", 0.8333, 0.6667, 0.1137], ["Ga", 0.8333, 0.1667, 0.1137], ["N", 0.1667, 0.6667, 0.1277], ["N", 0.3333, 1.0, 0.1277], ["N", 0.1667, 0.1667, 0.1277], ["N", 0.3333, 0.5, 0.1277], ["N", 0.5, 0.8333, 0.1277], ["N", 0.5, 0.3333, 0.1277], ["N", 0.6667, 0.6667, 0.1277], ["N", 0.8333, 1.0, 0.1277], ["N", 0.6667, 0.1667, 0.1277], ["N", 0.8333, 0.5, 0.1277], ["N", 0.0, 0.8333, 0.1277], ["N", 1.0, 0.3333, 0.1277], ["Ga", 0.1667, 0.6667, 0.1705], ["Ga", 0.3333, 1.0, 0.1705], ["Ga", 0.1667, 0.1667, 0.1705], ["Ga", 0.3333, 0.5, 0.1705], ["Ga", 0.5, 0.8333, 0.1705], ["Ga", 0.5, 0.3333, 0.1705], ["Ga", 0.6667, 0.6667, 0.1705], ["Ga", 0.8333, 1.0, 0.1705], ["Ga", 0.6667, 0.1667, 0.1705], ["Ga", 0.8333, 0.5, 0.1705], ["Ga", 0.0, 0.8333, 0.1705], ["Ga", 1.0, 0.3333, 0.1705], ["N", 0.0, 0.5, 0.1845], ["N", 0.1667, 0.8333, 0.1845], ["N", 0.0, 0.0, 0.1845], ["N", 0.1667, 0.3333, 0.1845], ["N", 0.3333, 0.6667, 0.1845], ["N", 0.3333, 0.1667, 0.1845], ["N", 0.5, 0.5, 0.1845], ["N", 0.6667, 0.8333, 0.1845], ["N", 0.5, 0.0, 0.1845], ["N", 0.6667, 0.3333, 0.1845], ["N", 0.8333, 0.6667, 0.1845], ["N", 0.8333, 0.1667, 0.1845], ["Ga", 0.0, 0.5, 0.2274], ["Ga", 0.1667, 0.8333, 0.2274], ["Ga", 0.0, 0.0, 0.2274], ["Ga", 0.1667, 0.3333, 0.2274], ["Ga", 0.3333, 0.6667, 0.2274], ["Ga", 0.3333, 0.1667, 0.2274], ["Ga", 0.5, 0.5, 0.2274], ["Ga", 0.6667, 0.8333, 0.2274], ["Ga", 0.5, 0.0, 0.2274], ["Ga", 0.6667, 0.3333, 0.2274], ["Ga", 0.8333, 0.6667, 0.2274], ["Ga", 0.8333, 0.1667, 0.2274], ["N", 0.1667, 0.6667, 0.2414], ["N", 0.3333, 1.0, 0.2414], ["N", 0.1667, 0.1667, 0.2414], ["N", 0.3333, 0.5, 0.2414], ["N", 0.5, 0.8333, 0.2414], ["N", 0.5, 0.3333, 0.2414], ["N", 0.6667, 0.6667, 0.2414], ["N", 0.8333, 1.0, 0.2414], ["N", 0.6667, 0.1667, 0.2414], ["N", 0.8333, 0.5, 0.2414], ["N", 0.0, 0.8333, 0.2414], ["N", 1.0, 0.3333, 0.2414], ["H", 0.3333, 1.0, 0.2637], ["H", 0.1667, 0.1667, 0.2637], ["H", 0.3333, 0.5, 0.2637], ["H", 0.5, 0.8333, 0.2637], ["H", 0.6667, 0.6667, 0.2637], ["H", 0.6667, 0.1667, 0.2637], ["H", 0.8333, 0.5, 0.2637], ["H", 0.0, 0.8333, 0.2637], ["H", 1.0, 0.3333, 0.2637], ["O", 0.8207, 0.6506, 0.6558], ["O", 0.5003, 0.0067, 0.9569], ["Ho", 0.6519, 0.6583, 0.6833], ["Ho", 0.7247, 0.8821, 0.7409], ["Ho", 0.0837, 0.4282, 0.6847], ["O", 0.1615, 0.3094, 0.8502], ["Ho", 0.1371, 0.7218, 0.7428], ["O", 0.0174, 0.036, 0.9596], ["Ho", 0.9774, 0.307, 0.8741], ["Hf", 0.176, 0.1893, 0.9351], ["Ho", 0.4884, 0.8165, 0.934], ["Ho", 0.5517, 0.33, 0.7461], ["O", 0.0232, 0.6907, 0.7881], ["O", 0.4108, 0.7777, 0.7635], ["O", 0.2903, 0.5727, 0.6988], ["O", 0.9161, 0.4078, 0.8369], ["O", 0.0325, 0.1702, 0.9033], ["Ho", 0.3421, 0.5545, 0.7466], ["O", 0.6053, 0.797, 0.6554], ["O", 0.5448, 0.6897, 0.7214], ["O", 0.8839, 0.8178, 0.9108], ["O", 0.3333, 0.1701, 0.9579], ["O", 0.1206, 0.2802, 0.7137], ["O", 0.6622, 0.8331, 0.901], ["Ho", 0.4595, 0.9895, 0.7471], ["O", 0.2611, 0.9581, 0.8555], ["O", 0.7578, 0.0982, 0.7772], ["O", 0.4393, 0.9095, 0.894], ["O", 0.4808, 0.4987, 0.6551], ["O", 0.6193, 0.9767, 0.715], ["O", 0.5206, 0.5021, 0.9604], ["O", 0.6567, 0.3292, 0.9586], ["O", 0.949, 0.0607, 0.7461], ["O", 0.1791, 0.8459, 0.6537], ["Hf", 0.6153, 0.9298, 0.8685], ["O", 0.4638, 0.7191, 0.8557], ["O", 0.7556, 0.5985, 0.837], ["Hf", 0.4613, 0.1264, 0.859], ["O", 0.3121, 0.8541, 0.7107], ["O", 0.3514, 0.3361, 0.7554], ["O", 0.8605, 0.3984, 0.8998], ["O", 0.6892, 0.5217, 0.8995], ["O", 0.3233, 0.3224, 0.9047], ["O", 0.975, 0.6604, 0.7119], ["Ho", 0.1624, 0.903, 0.8096], ["O", 0.3223, 0.5363, 0.7993], ["Ho", 0.673, 0.6732, 0.9323], ["Ho", 0.9539, 0.263, 0.7492], ["O", 0.8343, 0.6707, 0.9602], ["O", 0.2335, 0.7256, 0.8235], ["Ho", 0.2562, 0.309, 0.8069], ["O", 0.5077, 0.1557, 0.7779], ["O", 0.977, 0.6651, 0.8738], ["O", 0.1554, 0.0389, 0.7009], ["O", 0.3261, 0.6943, 0.9648], ["O", 0.0047, 0.9336, 0.8386], ["O", 0.8336, 0.8588, 0.702], ["Ho", 0.0923, 0.5142, 0.8036], ["O", 0.9933, 0.9774, 0.6511], ["O", 0.6769, 0.3117, 0.6554], ["Ho", 0.8141, 0.4791, 0.6861], ["O", 0.6403, 0.2958, 0.846], ["Ho", 0.6799, 0.1482, 0.6827], ["Ho", 0.3345, 0.0248, 0.6799], ["O", 0.1613, 0.5141, 0.8869], ["Ho", 0.0042, 0.8211, 0.68], ["Ho", 0.7138, 0.2176, 0.9284], ["Ho", 0.6899, 0.2265, 0.8035], ["Ho", 0.1619, 0.1121, 0.8675], ["Ho", 0.2148, 0.7436, 0.8729], ["O", 0.1578, 0.3208, 0.6547], ["O", 0.0439, 0.2859, 0.7935], ["Ho", 0.3276, 0.337, 0.6813], ["O", 0.1761, 0.3463, 0.9597], ["O", 0.1332, 0.0866, 0.7941], ["Ho", 0.9679, 0.0822, 0.6865], ["O", 0.1161, 0.5124, 0.7543], ["O", 0.9937, 0.5096, 0.6548], ["Ho", 0.17, 0.1048, 0.7465], ["O", 0.541, 0.0166, 0.8359], ["O", 0.8478, 0.1496, 0.657], ["O", 0.2303, 0.9392, 0.7615], ["O", 0.0035, 0.5193, 0.9584], ["Ho", 0.4357, 0.7629, 0.8108], ["O", 0.7343, 0.4182, 0.7761], ["O", 0.503, 0.1756, 0.9022], ["Ho", 0.8314, 0.7861, 0.8648], ["Ho", 0.326, 0.9865, 0.9273], ["Ho", 0.9498, 0.644, 0.9245], ["Ho", 0.1865, 0.5288, 0.9368], ["Ho", 0.3506, 0.5027, 0.8763], ["O", 0.7567, 0.9319, 0.8407], ["Ho", 0.8072, 0.6281, 0.7915], ["O", 0.8664, 0.3211, 0.7085], ["O", 0.3592, 0.2228, 0.8416], ["O", 0.3427, 0.1922, 0.6533], ["Ho", 0.5111, 0.3525, 0.9287], ["O", 0.6724, 0.8413, 0.9598], ["O", 0.4931, 0.9858, 0.6566], ["Hf", 0.7984, 0.474, 0.8643], ["O", 0.4991, 0.1599, 0.7137], ["O", 0.4095, 0.6064, 0.9174], ["O", 0.6334, 0.4746, 0.7086], ["O", 0.1813, 0.7569, 0.9212], ["Ho", 0.8504, 0.0015, 0.927], ["O", 0.7587, 0.1064, 0.8917], ["O", 0.8247, 0.1523, 0.957], ["Ho", 0.9028, 0.0213, 0.8016], ["O", 0.1825, 0.0387, 0.9097], ["O", 0.7768, 0.8071, 0.7814], ["Ho", 0.4518, 0.7917, 0.6884]]}, "structure_after_r2scan": {"lattice_angstrom": [[9.567, 5.524, 0.0], [-9.567, 5.524, 0.0], [0.0, 0.0, 45.688]], "sites_fractional": [["Ga", 0.9949, 0.4967, 0.6154], ["Ga", 0.1666, 0.8342, 0.6143], ["Ga", 0.9963, 0.9942, 0.6129], ["Ga", 0.1608, 0.3272, 0.6144], ["Ga", 0.3314, 0.6637, 0.6065], ["Ga", 0.3326, 0.1684, 0.6132], ["Ga", 0.4984, 0.4968, 0.616], ["Ga", 0.6588, 0.8274, 0.6173], ["Ga", 0.4983, 0.9978, 0.6159], ["Ga", 0.6658, 0.3283, 0.6164], ["Ga", 0.8304, 0.6619, 0.6152], ["Ga", 0.8335, 0.1604, 0.617], ["N", 0.1636, 0.6642, 0.6003], ["N", 0.3347, 0.0007, 0.6003], ["N", 0.1636, 0.1642, 0.5995], ["N", 0.3304, 0.4951, 0.6004], ["N", 0.4975, 0.8327, 0.6], ["N", 0.5026, 0.3342, 0.6005], ["N", 0.6639, 0.6643, 0.6015], ["N", 0.8259, 0.9927, 0.601], ["N", 0.6668, 0.1617, 0.6016], ["N", 0.8298, 0.4963, 0.6006], ["N", 0.997, 0.8265, 0.5998], ["N", 0.996, 0.3298, 0.601], ["Ga", 0.1641, 0.6663, 0.5569], ["Ga", 0.3342, 0.0005, 0.5577], ["Ga", 0.1663, 0.1662, 0.5572], ["Ga", 0.3333, 0.4972, 0.5568], ["Ga", 0.5023, 0.8359, 0.5569], ["Ga", 0.5015, 0.3339, 0.5579], ["Ga", 0.6668, 0.6668, 0.5584], ["Ga", 0.8317, 0.9993, 0.5582], ["Ga", 0.6673, 0.1665, 0.5585], ["Ga", 0.8322, 0.4994, 0.558], ["Ga", 0.999, 0.832, 0.5574], ["Ga", 0.9987, 0.3323, 0.5581], ["N", 0.0, 0.5, 0.5433], ["N", 0.1667, 0.8333, 0.5433], ["N", 0.0, 0.0, 0.5433], ["N", 0.1667, 0.3333, 0.5433], ["N", 0.3333, 0.6667, 0.5433], ["N", 0.3333, 0.1667, 0.5433], ["N", 0.5, 0.5, 0.5433], ["N", 0.6667, 0.8333, 0.5433], ["N", 0.5, 0.0, 0.5433], ["N", 0.6667, 0.3333, 0.5433], ["N", 0.8333, 0.6667, 0.5433], ["N", 0.8333, 0.1667, 0.5433], ["Ga", 0.0, 0.5, 0.5004], ["Ga", 0.1667, 0.8333, 0.5004], ["Ga", 0.0, 0.0, 0.5004], ["Ga", 0.1667, 0.3333, 0.5004], ["Ga", 0.3333, 0.6667, 0.5004], ["Ga", 0.3333, 0.1667, 0.5004], ["Ga", 0.5, 0.5, 0.5004], ["Ga", 0.6667, 0.8333, 0.5004], ["Ga", 0.5, 0.0, 0.5004], ["Ga", 0.6667, 0.3333, 0.5004], ["Ga", 0.8333, 0.6667, 0.5004], ["Ga", 0.8333, 0.1667, 0.5004], ["N", 0.1667, 0.6667, 0.4864], ["N", 0.3333, 1.0, 0.4864], ["N", 0.1667, 0.1667, 0.4864], ["N", 0.3333, 0.5, 0.4864], ["N", 0.5, 0.8333, 0.4864], ["N", 0.5, 0.3333, 0.4864], ["N", 0.6667, 0.6667, 0.4864], ["N", 0.8333, 1.0, 0.4864], ["N", 0.6667, 0.1667, 0.4864], ["N", 0.8333, 0.5, 0.4864], ["N", 0.0, 0.8333, 0.4864], ["N", 1.0, 0.3333, 0.4864], ["Ga", 0.1667, 0.6667, 0.4436], ["Ga", 0.3333, 1.0, 0.4436], ["Ga", 0.1667, 0.1667, 0.4436], ["Ga", 0.3333, 0.5, 0.4436], ["Ga", 0.5, 0.8333, 0.4436], ["Ga", 0.5, 0.3333, 0.4436], ["Ga", 0.6667, 0.6667, 0.4436], ["Ga", 0.8333, 1.0, 0.4436], ["Ga", 0.6667, 0.1667, 0.4436], ["Ga", 0.8333, 0.5, 0.4436], ["Ga", 0.0, 0.8333, 0.4436], ["Ga", 1.0, 0.3333, 0.4436], ["N", 0.0, 0.5, 0.4296], ["N", 0.1667, 0.8333, 0.4296], ["N", 0.0, 0.0, 0.4296], ["N", 0.1667, 0.3333, 0.4296], ["N", 0.3333, 0.6667, 0.4296], ["N", 0.3333, 0.1667, 0.4296], ["N", 0.5, 0.5, 0.4296], ["N", 0.6667, 0.8333, 0.4296], ["N", 0.5, 0.0, 0.4296], ["N", 0.6667, 0.3333, 0.4296], ["N", 0.8333, 0.6667, 0.4296], ["N", 0.8333, 0.1667, 0.4296], ["Ga", 0.0, 0.5, 0.3867], ["Ga", 0.1667, 0.8333, 0.3867], ["Ga", 0.0, 0.0, 0.3867], ["Ga", 0.1667, 0.3333, 0.3867], ["Ga", 0.3333, 0.6667, 0.3867], ["Ga", 0.3333, 0.1667, 0.3867], ["Ga", 0.5, 0.5, 0.3867], ["Ga", 0.6667, 0.8333, 0.3867], ["Ga", 0.5, 0.0, 0.3867], ["Ga", 0.6667, 0.3333, 0.3867], ["Ga", 0.8333, 0.6667, 0.3867], ["Ga", 0.8333, 0.1667, 0.3867], ["N", 0.1667, 0.6667, 0.3727], ["N", 0.3333, 1.0, 0.3727], ["N", 0.1667, 0.1667, 0.3727], ["N", 0.3333, 0.5, 0.3727], ["N", 0.5, 0.8333, 0.3727], ["N", 0.5, 0.3333, 0.3727], ["N", 0.6667, 0.6667, 0.3727], ["N", 0.8333, 1.0, 0.3727], ["N", 0.6667, 0.1667, 0.3727], ["N", 0.8333, 0.5, 0.3727], ["N", 0.0, 0.8333, 0.3727], ["N", 1.0, 0.3333, 0.3727], ["H", 0.3333, 1.0, 0.3504], ["H", 0.1667, 0.1667, 0.3504], ["H", 0.3333, 0.5, 0.3504], ["H", 0.5, 0.8333, 0.3504], ["H", 0.6667, 0.6667, 0.3504], ["H", 0.6667, 0.1667, 0.3504], ["H", 0.8333, 0.5, 0.3504], ["H", 0.0, 0.8333, 0.3504], ["H", 1.0, 0.3333, 0.3504], ["Ga", 0.9978, 0.5025, 0.9976], ["Ga", 0.1674, 0.8334, 0.0076], ["Ga", 0.0043, 0.0079, 0.9986], ["Ga", 0.1698, 0.3392, 0.9995], ["Ga", 0.3376, 0.6727, 0.0027], ["Ga", 0.3376, 0.173, 0.9987], ["Ga", 0.5045, 0.5039, 0.9989], ["Ga", 0.6718, 0.8375, 0.9999], ["Ga", 0.5062, 0.0046, 0.9974], ["Ga", 0.6681, 0.3365, 0.9981], ["Ga", 0.833, 0.6666, 0.9989], ["Ga", 0.8353, 0.1679, 0.9968], ["N", 0.1647, 0.6657, 0.0152], ["N", 0.3368, 0.0034, 0.0125], ["N", 0.1716, 0.1721, 0.0135], ["N", 0.3374, 0.5037, 0.014], ["N", 0.5064, 0.8411, 0.0142], ["N", 0.5021, 0.3354, 0.0137], ["N", 0.6698, 0.6706, 0.0141], ["N", 0.8379, 0.0046, 0.0134], ["N", 0.6698, 0.1698, 0.0127], ["N", 0.8338, 0.5015, 0.0135], ["N", 0.0013, 0.8382, 0.0133], ["N", 0.0004, 0.3362, 0.0124], ["Ga", 0.1655, 0.6641, 0.0578], ["Ga", 0.3365, 0.0028, 0.0569], ["Ga", 0.1675, 0.1677, 0.0562], ["Ga", 0.3342, 0.4995, 0.0566], ["Ga", 0.502, 0.8355, 0.0567], ["Ga", 0.501, 0.3341, 0.0562], ["Ga", 0.6666, 0.667, 0.0564], ["Ga", 0.8338, 0.0013, 0.0561], ["Ga", 0.6679, 0.1676, 0.0556], ["Ga", 0.8331, 0.4996, 0.056], ["Ga", 0.9976, 0.8339, 0.057], ["Ga", 0.9994, 0.3332, 0.0556], ["N", 0.0, 0.5, 0.0709], ["N", 0.1667, 0.8333, 0.0709], ["N", 0.0, 0.0, 0.0709], ["N", 0.1667, 0.3333, 0.0709], ["N", 0.3333, 0.6667, 0.0709], ["N", 0.3333, 0.1667, 0.0709], ["N", 0.5, 0.5, 0.0709], ["N", 0.6667, 0.8333, 0.0709], ["N", 0.5, 0.0, 0.0709], ["N", 0.6667, 0.3333, 0.0709], ["N", 0.8333, 0.6667, 0.0709], ["N", 0.8333, 0.1667, 0.0709], ["Ga", 0.0, 0.5, 0.1137], ["Ga", 0.1667, 0.8333, 0.1137], ["Ga", 0.0, 0.0, 0.1137], ["Ga", 0.1667, 0.3333, 0.1137], ["Ga", 0.3333, 0.6667, 0.1137], ["Ga", 0.3333, 0.1667, 0.1137], ["Ga", 0.5, 0.5, 0.1137], ["Ga", 0.6667, 0.8333, 0.1137], ["Ga", 0.5, 0.0, 0.1137], ["Ga", 0.6667, 0.3333, 0.1137], ["Ga", 0.8333, 0.6667, 0.1137], ["Ga", 0.8333, 0.1667, 0.1137], ["N", 0.1667, 0.6667, 0.1277], ["N", 0.3333, 1.0, 0.1277], ["N", 0.1667, 0.1667, 0.1277], ["N", 0.3333, 0.5, 0.1277], ["N", 0.5, 0.8333, 0.1277], ["N", 0.5, 0.3333, 0.1277], ["N", 0.6667, 0.6667, 0.1277], ["N", 0.8333, 1.0, 0.1277], ["N", 0.6667, 0.1667, 0.1277], ["N", 0.8333, 0.5, 0.1277], ["N", 0.0, 0.8333, 0.1277], ["N", 1.0, 0.3333, 0.1277], ["Ga", 0.1667, 0.6667, 0.1705], ["Ga", 0.3333, 1.0, 0.1705], ["Ga", 0.1667, 0.1667, 0.1705], ["Ga", 0.3333, 0.5, 0.1705], ["Ga", 0.5, 0.8333, 0.1705], ["Ga", 0.5, 0.3333, 0.1705], ["Ga", 0.6667, 0.6667, 0.1705], ["Ga", 0.8333, 1.0, 0.1705], ["Ga", 0.6667, 0.1667, 0.1705], ["Ga", 0.8333, 0.5, 0.1705], ["Ga", 0.0, 0.8333, 0.1705], ["Ga", 1.0, 0.3333, 0.1705], ["N", 0.0, 0.5, 0.1845], ["N", 0.1667, 0.8333, 0.1845], ["N", 0.0, 0.0, 0.1845], ["N", 0.1667, 0.3333, 0.1845], ["N", 0.3333, 0.6667, 0.1845], ["N", 0.3333, 0.1667, 0.1845], ["N", 0.5, 0.5, 0.1845], ["N", 0.6667, 0.8333, 0.1845], ["N", 0.5, 0.0, 0.1845], ["N", 0.6667, 0.3333, 0.1845], ["N", 0.8333, 0.6667, 0.1845], ["N", 0.8333, 0.1667, 0.1845], ["Ga", 0.0, 0.5, 0.2274], ["Ga", 0.1667, 0.8333, 0.2274], ["Ga", 0.0, 0.0, 0.2274], ["Ga", 0.1667, 0.3333, 0.2274], ["Ga", 0.3333, 0.6667, 0.2274], ["Ga", 0.3333, 0.1667, 0.2274], ["Ga", 0.5, 0.5, 0.2274], ["Ga", 0.6667, 0.8333, 0.2274], ["Ga", 0.5, 0.0, 0.2274], ["Ga", 0.6667, 0.3333, 0.2274], ["Ga", 0.8333, 0.6667, 0.2274], ["Ga", 0.8333, 0.1667, 0.2274], ["N", 0.1667, 0.6667, 0.2414], ["N", 0.3333, 1.0, 0.2414], ["N", 0.1667, 0.1667, 0.2414], ["N", 0.3333, 0.5, 0.2414], ["N", 0.5, 0.8333, 0.2414], ["N", 0.5, 0.3333, 0.2414], ["N", 0.6667, 0.6667, 0.2414], ["N", 0.8333, 1.0, 0.2414], ["N", 0.6667, 0.1667, 0.2414], ["N", 0.8333, 0.5, 0.2414], ["N", 0.0, 0.8333, 0.2414], ["N", 1.0, 0.3333, 0.2414], ["H", 0.3333, 1.0, 0.2637], ["H", 0.1667, 0.1667, 0.2637], ["H", 0.3333, 0.5, 0.2637], ["H", 0.5, 0.8333, 0.2637], ["H", 0.6667, 0.6667, 0.2637], ["H", 0.6667, 0.1667, 0.2637], ["H", 0.8333, 0.5, 0.2637], ["H", 0.0, 0.8333, 0.2637], ["H", 1.0, 0.3333, 0.2637], ["O", 0.8232, 0.6517, 0.6566], ["O", 0.5016, 0.0064, 0.9566], ["Ho", 0.6505, 0.6527, 0.6839], ["Ho", 0.7289, 0.8814, 0.7404], ["Ho", 0.0858, 0.429, 0.686], ["O", 0.1634, 0.3102, 0.8498], ["Ho", 0.1456, 0.7224, 0.7427], ["O", 0.0211, 0.0403, 0.9589], ["Ho", 0.9814, 0.3086, 0.8738], ["Hf", 0.1812, 0.1933, 0.9341], ["Ho", 0.4941, 0.8196, 0.9335], ["Ho", 0.5532, 0.3308, 0.7464], ["O", 0.0285, 0.692, 0.7877], ["O", 0.3982, 0.7733, 0.763], ["O", 0.2843, 0.5841, 0.701], ["O", 0.9193, 0.4074, 0.8365], ["O", 0.0368, 0.1712, 0.9024], ["Ho", 0.3394, 0.553, 0.7466], ["O", 0.5998, 0.7893, 0.6557], ["O", 0.5445, 0.6892, 0.7215], ["O", 0.8881, 0.8207, 0.9097], ["O", 0.3374, 0.1733, 0.9574], ["O", 0.1263, 0.2827, 0.7137], ["O", 0.6661, 0.8377, 0.901], ["Ho", 0.4579, 0.9901, 0.7468], ["O", 0.265, 0.9592, 0.8541], ["O", 0.7705, 0.1079, 0.7786], ["O", 0.4413, 0.9093, 0.8934], ["O", 0.4794, 0.492, 0.6562], ["O", 0.621, 0.9779, 0.7161], ["O", 0.5274, 0.5067, 0.9595], ["O", 0.66, 0.33, 0.958], ["O", 0.9504, 0.0626, 0.744], ["O", 0.1767, 0.8484, 0.6538], ["Hf", 0.6206, 0.9316, 0.8678], ["O", 0.4778, 0.7204, 0.8542], ["O", 0.7665, 0.6038, 0.836], ["Hf", 0.4643, 0.1289, 0.8587], ["O", 0.3156, 0.8594, 0.7106], ["O", 0.3544, 0.3363, 0.7553], ["O", 0.8661, 0.4013, 0.8995], ["O", 0.6938, 0.5222, 0.8993], ["O", 0.3297, 0.331, 0.9046], ["O", 0.984, 0.6629, 0.7116], ["Ho", 0.1642, 0.9051, 0.8087], ["O", 0.3219, 0.5364, 0.7988], ["Ho", 0.6808, 0.6779, 0.9312], ["Ho", 0.9561, 0.2636, 0.7498], ["O", 0.8397, 0.6743, 0.9595], ["O", 0.2336, 0.7217, 0.824], ["Ho", 0.2575, 0.3092, 0.8069], ["O", 0.5109, 0.1558, 0.7775], ["O", 0.981, 0.6676, 0.8736], ["O", 0.1572, 0.042, 0.7006], ["O", 0.3309, 0.6956, 0.964], ["O", 0.011, 0.9345, 0.8379], ["O", 0.8326, 0.8564, 0.702], ["Ho", 0.0947, 0.5132, 0.8034], ["O", 0.9903, 0.9777, 0.6519], ["O", 0.6808, 0.3146, 0.6561], ["Ho", 0.8218, 0.4822, 0.6867], ["O", 0.6423, 0.2989, 0.8458], ["Ho", 0.68, 0.1509, 0.6837], ["Ho", 0.335, 0.0229, 0.6801], ["O", 0.1642, 0.5167, 0.886], ["Ho", 0.0047, 0.8235, 0.6809], ["Ho", 0.7183, 0.2213, 0.9274], ["Ho", 0.6902, 0.2277, 0.8036], ["Ho", 0.1643, 0.1125, 0.8667], ["Ho", 0.2129, 0.7471, 0.8728], ["O", 0.1592, 0.3242, 0.6551], ["O", 0.0534, 0.2873, 0.7927], ["Ho", 0.3208, 0.3259, 0.6809], ["O", 0.181, 0.3515, 0.9589], ["O", 0.1352, 0.0873, 0.7934], ["Ho", 0.9655, 0.0814, 0.6873], ["O", 0.1138, 0.509, 0.7547], ["O", 0.9962, 0.506, 0.6551], ["Ho", 0.1726, 0.1095, 0.7462], ["O", 0.5471, 0.0213, 0.8356], ["O", 0.8442, 0.1461, 0.6578], ["O", 0.2315, 0.9415, 0.7608], ["O", 0.0086, 0.5223, 0.9577], ["Ho", 0.4303, 0.758, 0.8105], ["O", 0.7304, 0.4195, 0.7771], ["O", 0.5087, 0.1775, 0.9021], ["Ho", 0.8371, 0.7899, 0.8637], ["Ho", 0.3329, 0.9892, 0.9266], ["Ho", 0.9519, 0.6422, 0.924], ["Ho", 0.1923, 0.5332, 0.9359], ["Ho", 0.3514, 0.5058, 0.8759], ["O", 0.7698, 0.9401, 0.8413], ["Ho", 0.8142, 0.6317, 0.7907], ["O", 0.8687, 0.3209, 0.7087], ["O", 0.3606, 0.2245, 0.8415], ["O", 0.3398, 0.1872, 0.6529], ["Ho", 0.5157, 0.3556, 0.9282], ["O", 0.6763, 0.842, 0.9592], ["O", 0.4954, 0.9877, 0.657], ["Hf", 0.8032, 0.4766, 0.8637], ["O", 0.5002, 0.1614, 0.7137], ["O", 0.4109, 0.612, 0.9161], ["O", 0.6459, 0.4797, 0.71], ["O", 0.1825, 0.7612, 0.9208], ["Ho", 0.8541, 0.0051, 0.9262], ["O", 0.7638, 0.1097, 0.8914], ["O", 0.8245, 0.1527, 0.9564], ["Ho", 0.9065, 0.0242, 0.8015], ["O", 0.1944, 0.047, 0.9085], ["O", 0.7852, 0.8125, 0.7809], ["Ho", 0.4564, 0.7942, 0.6898]]}, "definitions": "The barrier for holes is the channel's valence edge less the insulator's, and that for electrons is the insulator's conduction edge less the channel's. By our own rule, the glass's valence edge passes over one filled level for every 20 anions, which in oxides usually puts it 0.2 to 0.7 eV under the highest, and with nitrogen can put it further. Its conduction edge passes over up to as many empty levels that are spread over fewer than ten atoms.", "run_times": ["r²SCAN and HSE06 on the channel's crystal in our DFT code (4 atoms): 11 s on 16 vCPUs (Intel Xeon).", "melt, quench and vibrations of the glass with PET-MAD, 6 runs (97 atoms): 1,953 to 2,037 s each on 4 vCPUs (AMD EPYC).", "r²SCAN relaxation of the glass in our DFT code, 6 runs (97 atoms): 180 to 1,011 s each on 16 vCPUs (Intel Xeon).", "levels of the glass in our DFT code, once with HSE06 and twice with dielectric-dependent PBE0, 6 runs (97 atoms): 402 to 570 s each on 16 vCPUs (Intel Xeon).", "melt and quench of the insulator on the channel with PET-MAD, 10 runs (279 atoms): 588 to 1,548 s each on 16 vCPUs (AMD EPYC, Intel Xeon).", "r²SCAN relaxation of the stack in our DFT code, 10 runs (369 atoms): 468 to 1,016 s each on 16 vCPUs (Intel Xeon)."]}